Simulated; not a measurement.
{"formula": "Pt2ZrIn", "space_group": "P6_3/mmc", "property": "Bader charges", "method": {"name": "r²SCAN, with Bader's analysis of the density", "program": "our DFT code", "known_error": "In our tests on over 100 crystals, our DFT code's and VASP's mean charges of an element differed by 0.01 e in the median, and by about 0.3 e at most, in perchlorates, where our DFT code's match a calculation with all the electrons."}, "notes": ["A Bader charge is not an oxidation state: in a salt it's usually smaller, and in an alloy it also counts how the atoms share the space.", "Our own script averages the atoms' charges, and gives any maximum of the density on a bond between two like atoms of a non-metal or metalloid to those atoms.", "Electrons between the atoms, as in an electride, count as an atom's unless the density has a maximum there.", "The values leave out spin–orbit coupling."], "values": {"mean_charges_e": {"Pt": -1.27, "Zr": 1.87, "In": 0.67}, "mean_basin_volumes_Å3": {"Pt": 22.2, "Zr": 13.9, "In": 16.6}}, "structure": {"cell": {"a": 4.48, "c": 8.623}, "sites": [["Pt", "4f", "1/3", "2/3", 0.5906], ["Zr", "2c", "1/3", "2/3", 0.25], ["In", "2a", 0, 0, 0]], "relaxed_in": "r²SCAN", "starting_structure": "a calculated one from the Alexandria database"}, "ground_state": {"method": "r²SCAN", "program": "our DFT code", "energy_above_hull_meV_per_atom": 10, "magnetic_order": "none"}, "run_times": {"this_property": ["Our DFT code, r²SCAN single point with Bader charges (8 atoms, 726 k-points): 16 s on 4 vCPUs (AMD EPYC)."]}}